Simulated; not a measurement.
{"material": "amorphous SiO₂/largely crystalline HfO₂ with an oxide layer of 50% Ag and 50% Lu, at 10.9×10¹⁴ cations/cm²", "family": "thinner and thicker dipole layers between amorphous silica and largely crystalline hafnia", "design": {"dopant": "Lu", "codopant": "Ag", "share": 50, "cations": 12}, "added_cations_1e14_per_cm2": {"Ag": 5.44, "Lu": 5.44}, "method": "Learned potentials made this structure. NEP89 quenched the two films, and PET-MAD relaxed them, and then, with every mass set to 25 u, melted the middle of the stack at 5000 K, held it at 3200 K for 4.5 ps, cooled it to 1400 K in 9 ps and then to 100 K, and relaxed it. r²SCAN at 500 eV (PAW, Γ point, dipole correction) then relaxed it for up to 12 steps, towards 0.12 eV/Å. Atoms tagged 0 stayed where the potentials put them, and those tagged 2 moved as one body. The undoped stacks' and crystalline oxides' values were calculated beforehand in the DFT code, with the same PAW files. A threshold shift is the vacuum step of a blank, which is the same stack with a layer of HfO₂, less this stack's. The blank's layer has as many cations as this one. What HSE06 adds to the blank is taken from a blank with eight. No cell was tested for whether bonds still join the silica to the hafnia.", "check_against_measurements": "At this dose the method failed its check. With La, Al and Y, mean shifts from the blank were 0.37 V off, where predicting no shift gives 0.29, though the three came out in the measured order. From the stack with no layer, which wasn't the check's zero, they were 0.20 V off. The measured values were interpolated or scaled from other doses, and the other elements and quantities are unchecked at this one. No measured shift was compared for Ag. No measured shift was compared for Lu.", "limits": "There is no silicon channel, gate metal or fixed charge, and the layer was put at the interface by hand. The potentials have no explicit long-range electrostatics. PET-MAD's energies favour large dipoles more than r²SCAN's do, so it probably exaggerates differences between layers. The slab's free faces can set its gap. The melt's height is fixed by an assumed volume for each oxide, which the added thickness mostly repeats.", "note": "This is one small glass. Its step scatters from glass to glass by 0.6 to 1.2 V, depending on the layer, so only the mean of many is a prediction. A state's shares are as the DFT code divides it among the atoms, and another division would give other shares.", "zero_of_the_shifts": "The blank only adds HfO₂ to HfO₂, which should shift nothing, yet its vacuum step lies 0.41 ± 0.05 V from that of the stack with no layer, for an unknown cause. So the zero of these shifts is unsure by about that much, and those from the blank were mostly more negative than the measured ones.", "threshold_shift_of_all_cells_V": {"mean": -1.001, "standard_error": 0.092, "cells": 122, "mean_from_the_stack_with_no_layer": -0.573}, "r2SCAN": {"vacuum_step_hafnia_less_silica_eV": -0.793, "slab_gap_eV": 2.334, "highest_filled_state_shares": {"O": 0.41, "Si": 0.02, "Hf": 0.0, "Lu": 0.02, "Ag": 0.55}, "lowest_empty_state_shares": {"O": 0.44, "Si": 0.06, "Hf": 0.0, "Lu": 0.02, "Ag": 0.47}, "threshold_shift_V": -0.349, "largest_force_left_eV_per_angstrom": 0.093, "dopants": {"Ag": {"effective_coordination_number": 3.7, "oxygen_bond_angstrom": 2.37, "share_of_its_oxygens_on_Si": 0.87, "share_of_its_oxygens_on_Hf": 0.04}, "Lu": {"effective_coordination_number": 4.87, "oxygen_bond_angstrom": 2.2, "share_of_its_oxygens_on_Si": 0.36, "share_of_its_oxygens_on_Hf": 0.55}}, "Si_O_Si_bridges": 44, "oxygens_on_one_Si": 9, "O_O_bonds": 0}, "structure_from_the_learned_potentials": {"cell_angstrom": [10.5, 10.5, 30.0], "elements": "O O O O O O Si O Si Si Si O O O O O Si Si Si O O O O O O Si Si Si O O O Si O O O O Si O O O O Si O O O O Si Si O O Si Si O O Si O O O O O Si Si Si Si O O O Si O O O Si O O Hf O O Hf O Hf O O O Hf O Hf O O O O Hf O Hf Hf Hf Hf O O O O O O Hf O O O Hf O Hf O O O O Hf O O Hf Hf O O O Hf O O Hf O Hf O O O Hf Hf O O O Hf Hf O O O O Hf O O O O Lu O Ag Ag O Ag Lu Lu O Lu O Ag Lu Ag Ag Lu O O O O O O", "tags": "101110011011010001010010011000100001011110010000100011110011111001010101211122122221221112212111211211222111121122221212211221122111221221112221111111111111111111111111", "positions_angstrom": [[7.898, 2.578, 9.964], [5.072, 6.774, 6.534], [5.72, 5.843, 9.898], [6.183, 3.293, 11.875], [1.158, 8.238, 11.875], [7.881, 7.636, 6.197], [1.552, 8.604, 6.539], [5.954, 7.657, 13.784], [4.158, 5.482, 9.846], [4.148, 9.952, 6.372], [9.981, 1.692, 12.834], [1.242, 5.585, 11.996], [2.979, 3.093, 6.441], [4.045, 1.96, 12.451], [3.766, 5.393, 8.264], [9.77, 1.144, 8.629], [4.413, 2.364, 6.673], [4.933, 8.161, 12.623], [8.202, 1.289, 9.032], [3.217, 6.59, 10.546], [1.189, 4.68, 8.023], [5.832, 3.13, 6.365], [2.245, 0.079, 12.276], [2.469, 7.542, 7.404], [9.342, 5.638, 5.476], [1.709, 6.888, 11.106], [3.772, 0.452, 11.945], [9.357, 4.074, 5.922], [6.7, 7.83, 8.388], [0.802, 9.751, 7.403], [0.912, 6.937, 9.698], [0.252, 5.694, 8.884], [4.373, 0.968, 5.824], [9.897, 6.681, 7.884], [2.63, 5.498, 5.941], [7.973, 7.139, 10.644], [3.447, 0.871, 8.826], [8.37, 1.937, 12.515], [0.872, 9.906, 9.99], [3.94, 4.061, 10.695], [9.856, 5.206, 13.466], [7.42, 2.819, 6.645], [1.883, 1.278, 8.643], [5.286, 8.74, 17.169], [0.444, 3.66, 5.835], [4.423, 2.023, 8.261], [1.805, 4.212, 6.566], [0.62, 0.262, 8.642], [2.896, 1.829, 16.68], [3.784, 10.035, 7.964], [9.432, 7.019, 6.344], [6.34, 7.835, 6.811], [4.762, 9.871, 12.651], [10.286, 4.737, 10.119], [6.536, 7.273, 9.991], [6.069, 10.335, 19.024], [8.34, 2.939, 5.236], [7.462, 1.465, 7.578], [5.57, 8.094, 11.078], [3.865, 0.525, 10.331], [4.608, 3.458, 12.117], [10.176, 4.632, 11.874], [10.489, 4.975, 14.96], [3.541, 6.37, 6.989], [8.438, 3.956, 7.321], [7.782, 10.434, 9.741], [2.795, 9.296, 5.667], [7.732, 3.076, 11.495], [5.598, 9.187, 6.247], [10.22, 0.204, 12.131], [0.24, 7.899, 5.8], [0.979, 9.831, 11.615], [7.775, 3.234, 22.745], [1.382, 4.109, 14.848], [2.548, 6.7, 20.682], [7.621, 8.28, 16.107], [7.774, 10.235, 22.746], [3.936, 1.48, 23.242], [0.97, 5.232, 17.938], [1.271, 6.729, 24.338], [7.818, 1.482, 24.703], [10.303, 6.731, 22.944], [10.302, 3.231, 22.946], [7.393, 3.141, 20.65], [2.566, 4.98, 24.714], [1.271, 3.229, 24.338], [1.231, 5.168, 20.7], [6.163, 4.989, 16.991], [8.916, 1.48, 20.974], [7.818, 4.982, 24.701], [6.525, 3.229, 24.332], [3.728, 8.464, 21.053], [9.188, 4.98, 23.23], [2.544, 3.393, 20.554], [5.298, 4.889, 18.852], [7.374, 10.309, 20.657], [0.125, 1.48, 24.758], [0.796, 2.9, 19.62], [3.697, 3.527, 18.92], [5.379, 1.479, 24.764], [6.24, 3.081, 18.844], [3.513, 10.116, 18.964], [1.271, 10.229, 24.338], [0.124, 4.981, 24.76], [2.525, 6.733, 22.756], [8.756, 3.386, 19.011], [10.184, 4.852, 19.456], [8.932, 4.957, 21.13], [1.952, 6.716, 17.197], [10.301, 10.229, 22.947], [9.679, 1.68, 17.225], [3.187, 1.5, 20.998], [5.049, 10.23, 22.951], [6.525, 6.729, 24.331], [2.566, 1.483, 24.715], [5.378, 8.479, 24.763], [4.974, 8.579, 19.174], [9.188, 1.48, 23.23], [1.208, 8.224, 20.568], [2.523, 3.234, 22.755], [7.776, 6.734, 22.745], [7.563, 6.762, 20.574], [6.444, 4.96, 20.587], [2.566, 8.482, 24.712], [3.938, 8.479, 23.241], [8.925, 8.52, 21.087], [10.143, 8.612, 19.359], [5.378, 4.98, 24.763], [7.817, 8.481, 24.7], [3.372, 6.843, 18.796], [2.425, 10.115, 20.582], [9.929, 1.487, 19.161], [0.124, 8.478, 24.76], [5.049, 3.23, 22.951], [10.474, 1.601, 14.323], [6.525, 10.228, 24.332], [9.189, 8.48, 23.23], [0.743, 8.179, 17.727], [6.369, 1.496, 21.043], [6.402, 8.508, 20.766], [5.05, 6.729, 22.949], [3.936, 4.979, 23.242], [2.523, 10.236, 22.756], [3.762, 5.036, 21.095], [8.67, 10.111, 18.914], [9.168, 6.71, 19.207], [2.751, 5.819, 14.04], [6.121, 6.824, 18.982], [6.99, 10.292, 11.763], [9.204, 8.646, 9.577], [9.46, 4.225, 15.95], [7.885, 6.72, 12.947], [0.869, 2.35, 16.035], [5.849, 7.088, 15.996], [6.381, 1.484, 16.715], [7.123, 10.027, 17.171], [0.696, 0.011, 19.629], [1.7, 3.112, 10.204], [7.643, 3.233, 17.055], [9.444, 7.543, 15.706], [3.928, 2.926, 15.178], [4.529, 1.527, 18.106], [0.191, 3.012, 12.046], [0.735, 6.435, 15.352], [4.2, 4.344, 13.394], [3.518, 7.456, 12.916], [3.527, 6.47, 15.888], [8.499, 4.457, 11.716]]}, "structure_after_r2SCAN": {"cell_angstrom": [10.5, 10.5, 30.0], "elements": "O O O O O O Si O Si Si Si O O O O O Si Si Si O O O O O O Si Si Si O O O Si O O O O Si O O O O Si O O O O Si Si O O Si Si O O Si O O O O O Si Si Si Si O O O Si O O O Si O O Hf O O Hf O Hf O O O Hf O Hf O O O O Hf O Hf Hf Hf Hf O O O O O O Hf O O O Hf O Hf O O O O Hf O O Hf Hf O O O Hf O O Hf O Hf O O O Hf Hf O O O Hf Hf O O O O Hf O O O O Lu O Ag Ag O Ag Lu Lu O Lu O Ag Lu Ag Ag Lu O O O O O O", "tags": "101110011011010001010010011000100001011110010000100011110011111001010101211122122221221112212111211211222111121122221212211221122111221221112221111111111111111111111111", "positions_angstrom": [[7.94, 2.586, 9.962], [5.072, 6.774, 6.534], [5.759, 5.906, 9.918], [6.159, 3.135, 11.844], [1.158, 8.214, 11.832], [7.881, 7.636, 6.197], [1.552, 8.604, 6.539], [6.108, 8.018, 13.564], [4.204, 5.537, 9.824], [4.148, 9.952, 6.372], [10.034, 1.716, 12.746], [1.382, 5.527, 11.868], [2.979, 3.093, 6.441], [3.846, 2.139, 12.414], [3.766, 5.393, 8.264], [9.77, 1.144, 8.629], [4.413, 2.364, 6.673], [4.996, 8.434, 12.462], [8.202, 1.289, 9.032], [3.28, 6.671, 10.489], [1.189, 4.68, 8.023], [5.832, 3.13, 6.365], [2.243, 0.084, 12.256], [2.469, 7.542, 7.404], [9.342, 5.638, 5.476], [1.758, 6.884, 11.042], [3.737, 0.595, 11.937], [9.357, 4.074, 5.922], [6.7, 7.83, 8.388], [0.802, 9.751, 7.403], [0.964, 6.931, 9.638], [0.252, 5.694, 8.884], [4.373, 0.968, 5.824], [9.897, 6.681, 7.884], [2.63, 5.498, 5.941], [7.996, 7.213, 10.629], [3.447, 0.871, 8.826], [8.403, 1.895, 12.522], [0.902, 9.88, 9.963], [3.99, 4.092, 10.596], [9.883, 5.648, 13.189], [7.42, 2.819, 6.645], [1.883, 1.278, 8.643], [5.296, 9.667, 16.657], [0.444, 3.66, 5.835], [4.423, 2.023, 8.261], [1.805, 4.212, 6.566], [0.62, 0.262, 8.642], [3.079, 2.428, 16.414], [3.784, 10.035, 7.964], [9.432, 7.019, 6.344], [6.34, 7.835, 6.811], [4.816, 10.101, 12.586], [10.17, 4.818, 10.102], [6.554, 7.344, 9.98], [6.06, 11.269, 18.502], [8.34, 2.939, 5.236], [7.462, 1.465, 7.578], [5.59, 8.288, 10.925], [3.854, 0.604, 10.332], [4.617, 3.536, 12.036], [10.129, 4.702, 11.806], [10.476, 5.68, 14.731], [3.541, 6.37, 6.989], [8.438, 3.956, 7.321], [7.773, 10.446, 9.762], [2.795, 9.296, 5.667], [7.728, 3.026, 11.505], [5.598, 9.187, 6.247], [10.227, 0.204, 12.054], [0.24, 7.899, 5.8], [1.004, 9.81, 11.585], [7.755, 4.214, 22.19], [1.244, 4.632, 14.768], [2.471, 7.653, 20.138], [7.734, 9.185, 15.68], [7.754, 11.215, 22.191], [3.916, 2.46, 22.687], [1.061, 6.383, 17.623], [1.25, 7.709, 23.782], [7.798, 2.462, 24.147], [10.282, 7.711, 22.388], [10.282, 4.211, 22.39], [7.366, 4.076, 20.138], [2.545, 5.96, 24.158], [1.251, 4.209, 23.783], [1.17, 6.098, 20.257], [6.164, 5.826, 16.567], [8.889, 2.443, 20.453], [7.798, 5.961, 24.146], [6.505, 4.208, 23.777], [3.681, 9.402, 20.549], [9.168, 5.96, 22.675], [2.492, 4.371, 20.019], [5.247, 5.807, 18.409], [7.375, 11.234, 20.111], [0.104, 2.459, 24.203], [0.773, 3.882, 19.062], [3.645, 4.492, 18.406], [5.358, 2.458, 24.208], [6.189, 4.006, 18.399], [3.495, 10.986, 18.485], [1.251, 11.208, 23.783], [0.104, 5.961, 24.204], [2.504, 7.713, 22.201], [8.724, 4.32, 18.52], [10.163, 5.808, 18.937], [8.918, 5.96, 20.58], [2.006, 7.736, 16.688], [10.281, 11.209, 22.392], [9.783, 2.661, 16.711], [3.186, 2.461, 20.377], [5.029, 11.209, 22.395], [6.505, 7.708, 23.776], [2.545, 2.463, 24.16], [5.358, 9.458, 24.208], [4.947, 9.488, 18.66], [9.168, 2.46, 22.675], [1.161, 9.182, 19.959], [2.503, 4.214, 22.2], [7.756, 7.713, 22.19], [7.564, 7.717, 20.015], [6.434, 5.924, 20.085], [2.546, 9.462, 24.157], [3.917, 9.459, 22.686], [8.904, 9.516, 20.513], [10.118, 9.586, 18.737], [5.358, 5.959, 24.208], [7.797, 9.461, 24.145], [3.374, 7.914, 18.308], [2.379, 11.043, 20.055], [9.909, 2.458, 18.642], [0.104, 9.458, 24.205], [5.029, 4.209, 22.395], [10.659, 1.621, 14.181], [6.505, 11.208, 23.777], [9.169, 9.459, 22.675], [0.721, 9.224, 17.091], [6.339, 2.423, 20.501], [6.377, 9.433, 20.225], [5.029, 7.708, 22.394], [3.916, 5.959, 22.687], [2.503, 11.215, 22.201], [3.746, 6.023, 20.513], [8.653, 11.098, 18.344], [9.154, 7.684, 18.65], [2.914, 6.077, 13.931], [6.128, 7.744, 18.386], [7.625, 9.912, 11.962], [9.209, 8.688, 9.47], [9.259, 5.414, 15.73], [8.167, 7.278, 12.903], [1.138, 2.708, 15.66], [5.987, 7.882, 15.748], [6.4, 2.442, 16.188], [7.08, 10.963, 16.615], [0.682, 0.987, 19.074], [1.784, 3.178, 10.264], [7.619, 4.201, 16.594], [9.56, 8.419, 15.178], [4.501, 3.348, 15.056], [4.56, 2.413, 17.937], [0.184, 3.082, 11.996], [0.846, 7.104, 14.9], [4.335, 4.607, 13.192], [3.618, 7.686, 12.77], [3.626, 7.117, 15.614], [8.467, 4.4, 11.799]]}, "run_times": ["melt and quench of 2 cells with the learned potential PET-MAD, 64 runs (168 atoms): 2,308 to 5,326 s each on 4 vCPUs (AMD EPYC, Intel Xeon).", "r²SCAN relaxation, 125 runs (168 atoms): 147 to 1,434 s each on 16 vCPUs (AMD EPYC, Intel Xeon).", "HSE06 single point, 4 runs (168 atoms): 546 to 1,213 s each on 16 vCPUs (AMD EPYC, Intel Xeon)."]}